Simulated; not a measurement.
{"formula": "Y2Pt2O7", "space_group": "Fd-3m", "property": "shifts of the vibrations at Γ with pressure", "method": {"name": "harmonic modes at Γ, from force constants by perturbation theory in r²SCAN, in cells with 2% less and more volume, with the shape and atoms relaxed", "program": "The DFT code, with our own scripts for the modes and their slopes", "known_error": "In our tests on 14 insulators without moments, half of 62 measured slopes, all under 10 cm⁻¹ per GPa, were met within 0.4, and nine in ten within 1.1."}, "notes": ["A Grüneisen parameter is −d ln ν/d ln V, and a slope is that times the frequency over the bulk modulus, both at zero pressure and 0 K.", "In our tests, two codes' Grüneisen parameters differed by up to 0.15 for lines above 170 cm⁻¹, and mostly by up to 0.4 for those from 90 to 150, and none under 90 was compared. For a line near 90 cm⁻¹ that pressure softens fast, they were −5.9 and −4.4.", "Polar modes are taken at their transverse frequencies.", "The values leave out spin–orbit coupling.", "The remaining notes are on the crystal's structure and ground state.", "In our tests on compounds of Rh, Ir, Pd, Pt or Au with oxygen or a halogen, the gap in r²SCAN was typically 30 to 50% narrower than HSE06's, which may itself be too wide."], "structure": {"origin_choice": 2, "cell": {"a": 10.185}, "sites": [["Y", "16c", 0, 0, 0], ["Pt", "16d", 0.5, 0.5, 0.5], ["O", "8a", 0.125, 0.125, 0.125], ["O", "48f", 0.4102, 0.125, 0.125]], "relaxed_in": "r²SCAN", "starting_structure": "a calculated one from the Materials Project"}, "values": {"highest_mode_slope_cm-1_per_GPa": 5.0, "highest_mode_gruneisen_parameter": 1.55, "least_gruneisen_parameter_of_modes_from_50_cm-1": 0.74, "modes": [{"frequency_cm-1": 106, "symmetry": "T2u", "allowed_in": "neither Raman nor infrared", "gruneisen_parameter": 3.0, "slope_cm-1_per_GPa": 1.5, "kinetic_energy_and_motion": "Y 95%"}, {"frequency_cm-1": 128, "symmetry": "Eu", "allowed_in": "neither Raman nor infrared", "gruneisen_parameter": 0.9, "slope_cm-1_per_GPa": 0.6, "kinetic_energy_and_motion": "Y 54%, Pt 40%"}, {"frequency_cm-1": 130, "symmetry": "T1u", "allowed_in": "infrared", "gruneisen_parameter": 1.8, "slope_cm-1_per_GPa": 1.1, "kinetic_energy_and_motion": "Y 53%, Pt 41%"}, {"frequency_cm-1": 175, "symmetry": "T2u", "allowed_in": "neither Raman nor infrared", "gruneisen_parameter": 1.01, "slope_cm-1_per_GPa": 0.8, "kinetic_energy_and_motion": "Pt 89%"}, {"frequency_cm-1": 179, "symmetry": "T1u", "allowed_in": "infrared", "gruneisen_parameter": 0.74, "slope_cm-1_per_GPa": 0.6, "kinetic_energy_and_motion": "Y 55%, Pt 39%"}, {"frequency_cm-1": 224, "symmetry": "Eu", "allowed_in": "neither Raman nor infrared", "gruneisen_parameter": 1.83, "slope_cm-1_per_GPa": 1.9, "kinetic_energy_and_motion": "Pt 47%, Y 46%"}, {"frequency_cm-1": 226, "symmetry": "T1u", "allowed_in": "infrared", "gruneisen_parameter": 1.96, "slope_cm-1_per_GPa": 2.1, "kinetic_energy_and_motion": "Y 53%, Pt 38%"}, {"frequency_cm-1": 230, "symmetry": "A2u", "allowed_in": "neither Raman nor infrared", "gruneisen_parameter": 1.82, "slope_cm-1_per_GPa": 2.0, "kinetic_energy_and_motion": "Pt 94%"}, {"frequency_cm-1": 266, "symmetry": "T1g", "allowed_in": "neither Raman nor infrared", "gruneisen_parameter": 1.68, "slope_cm-1_per_GPa": 2.1, "kinetic_energy_and_motion": "O 100%"}, {"frequency_cm-1": 334, "symmetry": "T1u", "allowed_in": "infrared", "gruneisen_parameter": 0.92, "slope_cm-1_per_GPa": 1.4, "kinetic_energy_and_motion": "O 91%"}, {"frequency_cm-1": 342, "symmetry": "A2u", "allowed_in": "neither Raman nor infrared", "gruneisen_parameter": 1.18, "slope_cm-1_per_GPa": 1.9, "kinetic_energy_and_motion": "Y 96%"}, {"frequency_cm-1": 346, "symmetry": "T2g", "allowed_in": "Raman", "gruneisen_parameter": 1.51, "slope_cm-1_per_GPa": 2.5, "kinetic_energy_and_motion": "O 100%"}, {"frequency_cm-1": 382, "symmetry": "T2u", "allowed_in": "neither Raman nor infrared", "gruneisen_parameter": 1.35, "slope_cm-1_per_GPa": 2.4, "kinetic_energy_and_motion": "O 96%"}, {"frequency_cm-1": 424, "symmetry": "T1u", "allowed_in": "infrared", "gruneisen_parameter": 1.87, "slope_cm-1_per_GPa": 3.8, "kinetic_energy_and_motion": "O 88%"}, {"frequency_cm-1": 455, "symmetry": "T2g", "allowed_in": "Raman", "gruneisen_parameter": 1.47, "slope_cm-1_per_GPa": 3.1, "kinetic_energy_and_motion": "O 100%"}, {"frequency_cm-1": 461, "symmetry": "Eg", "allowed_in": "Raman", "gruneisen_parameter": 1.45, "slope_cm-1_per_GPa": 3.2, "kinetic_energy_and_motion": "O 100%"}, {"frequency_cm-1": 520, "symmetry": "A2u", "allowed_in": "neither Raman nor infrared", "gruneisen_parameter": 0.88, "slope_cm-1_per_GPa": 2.2, "kinetic_energy_and_motion": "O 95%"}, {"frequency_cm-1": 521, "symmetry": "A1g", "allowed_in": "Raman", "gruneisen_parameter": 1.18, "slope_cm-1_per_GPa": 2.9, "kinetic_energy_and_motion": "O 100%"}, {"frequency_cm-1": 560, "symmetry": "T1u", "allowed_in": "infrared", "gruneisen_parameter": 1.1, "slope_cm-1_per_GPa": 2.9, "kinetic_energy_and_motion": "O 91%"}, {"frequency_cm-1": 560, "symmetry": "T2g", "allowed_in": "Raman", "gruneisen_parameter": 1.26, "slope_cm-1_per_GPa": 3.3, "kinetic_energy_and_motion": "O 100%"}, {"frequency_cm-1": 568, "symmetry": "Eu", "allowed_in": "neither Raman nor infrared", "gruneisen_parameter": 1.14, "slope_cm-1_per_GPa": 3.1, "kinetic_energy_and_motion": "O 87%; stretches Pt–O"}, {"frequency_cm-1": 618, "symmetry": "T1u", "allowed_in": "infrared", "gruneisen_parameter": 1.72, "slope_cm-1_per_GPa": 5.0, "kinetic_energy_and_motion": "O 92%; stretches Pt–O"}, {"frequency_cm-1": 646, "symmetry": "T2u", "allowed_in": "neither Raman nor infrared", "gruneisen_parameter": 1.67, "slope_cm-1_per_GPa": 5.1, "kinetic_energy_and_motion": "O 95%; stretches Pt–O"}, {"frequency_cm-1": 653, "symmetry": "T1g", "allowed_in": "neither Raman nor infrared", "gruneisen_parameter": 1.63, "slope_cm-1_per_GPa": 5.0, "kinetic_energy_and_motion": "O 100%; stretches Pt–O"}, {"frequency_cm-1": 689, "symmetry": "T2g", "allowed_in": "Raman", "gruneisen_parameter": 1.55, "slope_cm-1_per_GPa": 5.0, "kinetic_energy_and_motion": "O 100%; stretches Pt–O"}], "bulk_modulus_GPa": 212}, "ground_state": {"method": "r²SCAN", "program": "dft", "energy_above_hull_meV_per_atom": 0, "magnetic_order": "none"}, "notes_on_the_results": {"notes": ["A separate calculation of its harmonic spectrum, by frozen waves, found no imaginary mode at its own wavevectors."]}, "run_times": {"this_property": ["r²SCAN relaxation in a fixed cell (22 atoms, 5×5×5 k-mesh, 1 step): 8 s on 4 vCPUs (AMD EPYC 9R45).", "r²SCAN relaxation in a fixed cell, 2 runs (22 atoms, 5×5×5 k-mesh, 3 steps): 8 to 9 s each on 16 vCPUs (AMD EPYC).", "r²SCAN DFPT Γ-point phonons with their ground state, 3 runs (22 atoms, 4×4×4 k-mesh): 21 to 77 s each on 16 vCPUs, summing to 2.0 min.", "Together these used 37 vCPU-minutes."]}}